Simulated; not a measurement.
{"formula": "PbTe", "space_group": "Fm-3m", "property": "Raman spectrum", "method": {"name": "harmonic modes at Γ, from force constants by displacements in r²SCAN+rVV10, and Born charges by perturbation theory in r²SCAN", "program": "The DFT code, with our own scripts for the modes and their symmetries", "known_error": "In our tests on 40 insulators, half of 110 measured Raman lines were met within 1.4%, and nine in ten within 7%."}, "notes": ["The vibrations are calculated without spin–orbit coupling, which can shift them with such heavy atoms.", "The remaining notes are on the crystal's structure and ground state.", "The ground state's two gaps alone don't show whether spin–orbit coupling has inverted the bands.", "Without spin–orbit coupling, the gap in r²SCAN+rVV10 of a compound of Pb, Bi or Po can be far wider than the real one, as it is in PbTe and Bi₂Te₃.", "With spin–orbit coupling a gap in r²SCAN+rVV10 is usually too narrow, unless the bands are inverted, so it needn't be nearer the real one than the gap without."], "values": {"lines_allowed_by_symmetry": 0, "strongest_line_cm-1": null, "strongest_line_percent_of_area": null, "strongest_line_efficiency_1e-9_per_cm_per_sr": 0, "total_efficiency_1e-9_per_cm_per_sr": 0, "lines": [], "optical_modes_by_where_symmetry_allows_them": {"infrared": "T1u"}, "mean_electronic_permittivity": 23.48}, "measured": ["The measured highest zone-centre phonon that isn't an LO mode is 31.7 cm⁻¹, a transverse optical mode, at 300 K (quoted by Zhang et al., Physical Review B, 2009).", "A measured frequency includes anharmonicity, which a harmonic one leaves out, and a mode that the measurement doesn't see can lie higher.", "Measured: electronic permittivity 32.", "Measured: electronic permittivity 32.6 (rock-salt).", "Measured: electronic permittivity 33 (approximate value)."], "structure": {"cell": {"a": 6.49}, "sites": [["Pb", "4a", 0, 0, 0], ["Te", "4b", 0.5, 0.5, 0.5]], "relaxed_in": "r²SCAN+rVV10", "starting_structure": "a calculated one from the Materials Project"}, "ground_state": {"method": "r²SCAN+rVV10", "program": "dft", "energy_above_hull_meV_per_atom": 0, "magnetic_order": "none"}, "notes_on_the_results": {"notes": ["There is no first-order Raman line. Weaker scattering by pairs of phonons isn't calculated.", "A separate calculation of its harmonic spectrum, by frozen waves, found no imaginary mode at its own wavevectors.", "The remaining notes are on the crystal's structure and ground state.", "The crystal's relaxation began in space group Pnma with 8 atoms in the primitive cell, and ended within 0.03 Å of the higher symmetry of space group Fm-3m."]}, "run_times": {"this_property": ["r²SCAN+rVV10 finite-difference Γ-point phonons with their ground state (2 atoms, 7×7×7 k-mesh): 12 s on 4 vCPUs (AMD EPYC).", "r²SCAN+rVV10 finite-difference Γ-point phonons with their ground state (2 atoms, 11×11×11 k-mesh): 9 s on 16 vCPUs (AMD EPYC).", "r²SCAN DFPT permittivity and Born charges with their ground state (2 atoms, 7×7×7 k-mesh, 11×11×11 k-mesh for the density and further k-points of its own for the field's response): 52 s on 4 vCPUs (AMD EPYC).", "Together these used 6.7 vCPU-minutes."]}}